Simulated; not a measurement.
{"formula": "Ba2PdZn4Si3", "space_group": "P-4m2", "property": "relaxed structure and formation energy", "method": {"name": "r²SCAN", "program": "dft", "known_error": "On alloys and other crystals with few anions or none in our tests, it missed measured formation enthalpies by 0.05 eV per atom and volumes by 1.5% on average. Its competing phases and elements may have used any of our builds. Put on one zero, their energies agreed within 0.13 meV per atom in nine of ten, but about one magnetic run in fifty ended in another state."}, "notes": ["A learned potential took the relaxation's first steps, and DFT finished it. No distortion of lower symmetry was looked for, except any that an order of spins or orbitals brings, so the crystal may be unstable against one.", "The hull is built from a list of measured and predicted phases of these elements, in the same method. Most of those were relaxed by a learned potential and then loosely by DFT, which in a few left the potential's cell as it was.", "In our tests the cohesive energies of 22 transition metals missed by 0.4 eV per atom on average, and a compound carries its elements' errors in proportion.", "The states at the Fermi level are averaged over about 0.1 eV.", "A label such as Zn1 counts that element's sites, in the structure's order.", "Our list of phases has no other structure of this formula, so none was compared."], "values": {"formation_energy_eV_per_atom": -0.384, "energy_above_hull_meV_per_atom": 76, "cohesive_energy_eV_per_atom": 3.19, "band_gap_eV": 0.0, "states_at_fermi_level_per_eV_per_atom": 0.24, "unenhanced_sommerfeld_coefficient_mJ_per_K2_per_mol_of_atoms": 0.57, "density_g_per_cm3": 5.88, "volume_Å3_per_atom": 20.51, "magnetic_order": "none", "dimensions_of_bonding": 3, "is_polar": false, "nearest_neighbours_Å": {"Pd–Zn": 2.56, "Zn–Si": 2.56, "Ba–Si": 3.38}, "neighbours": {"Ba": "6 Si (4 at 3.38 and 2 at 3.42 Å), 8 Zn (4 at 3.41 and 4 at 3.42 Å) and 2 Pd at 3.42 Å [1 more Si at 3.94 Å]", "Pd": "4 Zn at 2.56 Å, 4 Si at 3.14 Å and 4 Ba at 3.42 Å", "Zn1 and Zn2": "4 Si at 2.60 Å, 4 Zn at 3.14 Å and 4 Ba at 3.42 Å", "Zn3": "2 Pd at 2.56 Å, 3 Si (2 at 2.56 and 1 at 2.57 Å) and 4 Ba at 3.41 Å", "Si1": "4 Zn at 2.56 Å, 4 Pd at 3.14 Å and 4 Ba at 3.42 Å", "Si2": "5 Zn (1 at 2.57 and 4 at 2.60 Å) and 4 Ba at 3.38 Å [1 more Ba at 3.94 Å]"}, "lowest_mixture_of_other_formulas": [{"formula": "BaZn13", "space_group": "Fm-3c", "share_of_atoms": 0.329, "formation_energy_eV_per_atom": -0.216, "structure_is_from": "the Materials Project"}, {"formula": "Ba2ZnSi3", "space_group": "Fmmm", "share_of_atoms": 0.318, "formation_energy_eV_per_atom": -0.501, "structure_is_from": "Alexandria"}, {"formula": "BaPd2Si2", "space_group": "C2/c", "share_of_atoms": 0.25, "formation_energy_eV_per_atom": -0.771, "structure_is_by_analogy": true}, {"formula": "BaZn2Si2", "space_group": "I4/mmm", "share_of_atoms": 0.103, "formation_energy_eV_per_atom": -0.352, "structure_is_from": "the Materials Project"}], "energy_above_that_mixture_meV_per_atom": 76}, "structure": {"cell": {"a": 4.446, "c": 10.377}, "sites": [["Ba", "2g", 0, 0.5, 0.2498], ["Pd", "1a", 0, 0, 0], ["Zn", "1c", 0.5, 0.5, 0.5], ["Zn", "1d", 0, 0, 0.5], ["Zn", "2g", 0, 0.5, 0.8776], ["Si", "1b", 0.5, 0.5, 0], ["Si", "2g", 0, 0.5, 0.6295]], "relaxed_in": "r²SCAN", "before_relaxation": {"source": "a calculated one from the Alexandria database", "space_group": "P-4m2", "cell": {"a": 4.476, "c": 10.487}, "sites": [["Ba", "2g", 0, 0.5, 0.2499], ["Pd", "1a", 0, 0, 0], ["Zn", "1c", 0.5, 0.5, 0.5], ["Zn", "1d", 0, 0, 0.5], ["Zn", "2g", 0, 0.5, 0.8765], ["Si", "1b", 0.5, 0.5, 0], ["Si", "2g", 0, 0.5, 0.6295]]}}, "notes_on_the_results": {"notes": ["The formation energy is relative to bcc Ba, fcc Pd (ferromagnetic in r²SCAN, unlike the real metal; the moments lower that metal by about 10 meV per Pd atom), hcp Zn and diamond Si.", "No lower state came from starting with parallel spins."]}, "run_times": {"relaxation_and_ground_state": ["The learned potential PET-MAD, first guess at the structure, which DFT may not use (10 atoms): 14 s on 4 vCPUs (AMD EPYC).", "r²SCAN single point, 5 runs (10 atoms): from 11 s (192 k-points, light settings) to 21 s (432 k-points) on 4 vCPUs (AMD EPYC), summing to 79 s.", "r²SCAN relaxation (10 atoms, 196 k-points, 5 steps): 11 s on 16 vCPUs (AMD EPYC).", "r²SCAN single point with band energies (10 atoms, 256 k-points, bands at 121 k-points): 13 s on 16 vCPUs (AMD EPYC).", "Together these used 13 vCPU-minutes."]}}